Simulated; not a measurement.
{"formula": "Nd2SiO4Se", "space_group": "Pbcm", "property": "band gap under pressure", "method": {"name": "r²SCAN, from cells of slightly less and more volume with the shape and atoms relaxed, at 0 K", "program": "our DFT code", "known_error": "In our tests of r²SCAN on nine mostly stiff crystals without moments, the gap's dE/d ln V was on average 1.0 eV from the measured one and its dE/dP 7 meV per GPa, though a soft crystal's error per GPa can be many times that; none of those tests used our PAW files with 4f in the core."}, "notes": ["The remaining notes are on the crystal's structure and ground state.", "Nd is calculated as trivalent, with its 4f electrons held in the core, so their moment and levels are left out. Its PAW file is pslibrary's, regenerated with an added f projector that was set by agreement with VASP.", "The gap in r²SCAN is usually too narrow, but the 4f levels that are left out, above all Pr's and Tb's, can really lie inside a wide gap, and make the real one narrower still."], "caution": "Some of these results are doubtful; see the notes after them.", "values": {"gap_slope_with_pressure_meV_per_GPa": null, "gap_slope_with_log_volume_eV": null, "least_direct_gap_slope_with_log_volume_eV": null, "hydrostatic_bulk_modulus_GPa": 111}, "structure": {"cell": {"a": 6.204, "b": 7.197, "c": 11.054}, "sites": [["Nd", "4c", 0.1079, 0.25, 0], ["Nd", "4d", 0.3718, 0.5352, 0.25], ["Si", "4c", 0.612, 0.25, 0], ["O", "8e", 0.2309, 0.5753, 0.0324], ["O", "8e", 0.4511, 0.2341, 0.6173], ["Se", "4d", 0.0781, 0.8895, 0.25]], "relaxed_in": "r²SCAN", "starting_structure": "a calculated one from the Materials Project"}, "ground_state": {"method": "r²SCAN", "program": "our DFT code", "energy_above_hull_meV_per_atom": 0, "band_gap_eV": 3.11, "magnetic_order_without_4f_moments": "none"}, "notes_on_the_results": {"notes": ["With 2% less and more volume (steps of 0.02 in ln V), and the shape and atoms relaxed, the pressure changes by +2.35 and −2.09 GPa, which is a bulk modulus of 111 GPa. Each 1% of volume changes a by 0.32%, b by 0.32% and c by 0.36%.", "The r²SCAN gap changes by +104 meV when squeezed and by −123 meV when stretched. Those make no single slope. The squeezed side alone gives a dE/d ln V of −5.18 eV and the stretched side −6.14, and neither counts as a result.", "The least direct gap changes by +76 meV when squeezed and by −134 meV when stretched. Those make no single slope. The squeezed side alone gives a dE/d ln V of −3.80 eV and the stretched side −6.69, and neither counts as a result."]}, "run_times": {"this_property": ["Our DFT code, r²SCAN relaxation in a fixed cell, 6 runs (32 atoms, 72 k-points): from 23 s (3 steps) to 46 s (5 steps) on 16 vCPUs (AMD EPYC), summing to 3.6 min.", "Our DFT code, r²SCAN single point with band energies, 3 runs (32 atoms, bands at 36 k-points): from 17 s to 22 s (both of those: 24 k-points) on 16 vCPUs (AMD EPYC), summing to 56 s.", "Together these used 73 vCPU-minutes."]}}